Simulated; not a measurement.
{"formula": "CrFe2Rh2", "space_group": "C2/c", "property": "orbital make-up of the electronic states", "method": {"name": "r²SCAN, with Löwdin's projections of the states", "program": "our DFT code", "known_error": "In our tests on 61 crystals, our DFT code and VASP agreed within 0.05 eV on a centre and 1 point on a share nine times in ten, but another choice of orbitals often changes a share by 10 to 60% of itself, and typically moves a centre by 0.1 eV, or by 0.3 for an early metal's d and 0.7 for a metal's p."}, "notes": ["Our DFT code projects the states on free atoms' orbitals, made orthogonal by Löwdin's method, and our own script averages over energy, so counts and shares are approximate.", "A shell's centre is the mean energy of the middle 80% of its filled states, over all its element's atoms, and its marks are the means around their 10% and 90% points. Its count includes its share of the bonds, so a formally empty shell has one too.", "Energies are from the Fermi level, and states are counted down to −12 eV, or −17 for Cr 3d. A shell may have gaps between its marks, so its centre is a mean and needn't be a level. Weight in a distant band can pull a mark far out, and the centre too.", "Densities of states are of both spins, and are converged to about 5%, except beside narrow peaks and in dips. Those at the Fermi level are averaged over about 0.1 eV, so beside a steep edge they take in its tail.", "The rest of the states lies in shells that aren't named, such as most elements' outer s, or in no orbital, as between the atoms. Most metals' empty p shells aren't projected on, so their neighbours' counts and shares take in part of that weight.", "The remaining notes are on the crystal's structure and ground state.", "r²SCAN puts the magnetic metals Cr, Fe and Co too low in energy beside many of their compounds, so one that has been made can seem unstable, most of all where that element is among its competing phases.", "r²SCAN can give a metal moments that are too large, or that the real one lacks, and can choose the wrong order."], "values": {"filled_shells": {"Cr 3d": {"electrons_per_atom": 4.9, "centre_eV": -2.54, "lower_mark_eV": -4.8, "upper_mark_eV": -0.8}, "Fe 3d": {"electrons_per_atom": 6.5, "centre_eV": -3.27, "lower_mark_eV": -5.1, "upper_mark_eV": -0.9}, "Rh 4d": {"electrons_per_atom": 8.4, "centre_eV": -3.0, "lower_mark_eV": -5.1, "upper_mark_eV": -1.0}}, "states_at_the_fermi_level_per_eV_per_atom": 0.65, "mean_states_per_eV_per_atom_in_ranges_from_the_fermi_level": {"−1.5 to 0 eV": 1.07, "−0.3 to 0 eV": 0.66, "0 to 0.3 eV": 0.81, "0 to 1.5 eV": 0.96}, "shares_at_the_fermi_level_percent": {"Fe 3d": 41, "Rh 4d": 24, "Cr 3d": 16, "the rest": 19}, "states_at_the_fermi_level_per_eV_per_atom_of_its_element": {"Cr 3d": 0.52, "Fe 3d": 0.67, "Rh 4d": 0.39}}, "structure": {"cell": {"a": 8.904, "b": 4.655, "c": 6.907, "beta": 112.8}, "sites": [["Cr", "4e", 0, 0.1667, 0.25], ["Fe", "8f", 0.1028, 0.3439, 0.9516], ["Rh", "8f", 0.1945, 0.1628, 0.6501]], "relaxed_in": "r²SCAN", "starting_structure": "a calculated one from the Alexandria database"}, "ground_state": {"method": "r²SCAN", "program": "our DFT code", "energy_above_hull_meV_per_atom": 111, "magnetic_order": "ferrimagnetic"}, "notes_on_the_results": {"notes": ["Within 1.5 eV of the Fermi level the density of states, per eV and atom and averaged over about 0.1 eV, is highest (1.47) at −1.30 eV. Within 1.5 eV of the Fermi level it is lowest (0.63) at −0.05 eV."]}, "run_times": {"this_property": ["Our DFT code, r²SCAN single point with density of states (10 atoms, 486 k-points, 2,816-point k-mesh for the density of states, spin-polarised): 1.8 min on 16 vCPUs (AMD EPYC)."]}}